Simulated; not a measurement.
{"material": "amorphous Si₃₈Se₄₁Te₂₁", "family": "infrared chalcogenide glasses", "design": {"base": "Se", "second": "Si", "second_percent": 38, "third": "Te", "third_percent": 21, "fourth": null, "fourth_percent": 0}, "nominal_atomic_percent": {"Se": 41.0, "Si": 38.0, "Te": 21.0}, "method": "One cell of this glass, which learned potentials quenched from the melt and DFT then relaxed. One cell's values scatter about the glass's. The melts were cooled under a load, which was chosen to bring six trial glasses near their measured densities. So fast a quench leaves more disorder than a real glass has, and the composition may really crystallise or unmix. VASP then calculated the cells in r²SCAN+rVV10 at one k-point, without spin. A cell counts as relaxed if no force is over 0.15 eV/Å. A learned potential proposes how the ions follow a strain or a field, and directions in which it slides are pinned. That can leave one cell's modulus a fifth too high. The moduli are Voigt's averages, an upper bound. Neighbours are counted within 0.4 Å of the sum of their covalent radii but not across four-membered rings, and their means are over the atoms. The mean bond length averages each kind of bond's median. The formation energy is from the elements' crystals and molecules, whose runs had their own cutoff and k-meshes, with no correction. The electrons' responses are plain r²SCAN's. The spectrum is of independent electrons on a finer mesh, with the empty bands raised by HSE06's shift. Tauc's line is fitted where α is 100,000 to 400,000 per cm. The index is at 1550 nm, from that spectrum alone. The index leaves out the defects' absorption, below the Tauc gap or under 0.25 eV in r²SCAN. A nearly gapless cell's index can be a fifth from the others'.", "check_against_measurements": {"summary": "Against measurements on chalcogenide films and glasses, this method's mean error, and its root-mean-square error in a change, were: density 3% low and 4% (32 cases, and 1 with no value); Young's modulus 14% low and 20% (32 cases); index 7% high and 11% (18 cases); dielectric constant κ 4% high and 24% (8 cases, and 2 with no value); Tauc gap 22% low and 29% (27 cases). Over amorphous materials of all sorts, they were 1% high and 2% for 50 bond lengths, and 1% high and 13% for 53 coordination numbers. Between like materials the Tauc gap did no better than predicting no change. There were too few cases to judge dielectric constant κ. No formation energy or thermal conductivity was compared.", "properties": {"density": {"bar": "met", "least_change_taken_as_resolved": "10%"}, "Young's modulus": {"bar": "missed, with an error in a change of 20%, against a bar of 13% and 44% for predicting no change", "least_change_taken_as_resolved": "22%"}, "refractive index": {"bar": "missed, with an error in a change of 11%, against a bar of 3.5% and 22% for predicting no change", "least_change_taken_as_resolved": "13%"}, "mean bond length": {"bar": "missed, with an error in a change of 2.7% among films, against a bar of 2% and 22% for predicting no change", "least_change_taken_as_resolved": "4%"}, "mean coordination number": {"bar": "missed, with an error in a change of 13% (15% among films), against a bar of 10% and 69% for predicting no change", "least_change_taken_as_resolved": "17%"}}, "failed": {"Tauc gap, between like materials": "an error in a change of 29%, against a bar of 9% and 24% for predicting no change"}}, "atoms_in_the_cell": {"Se": 41, "Si": 38, "Te": 21}, "density_g_per_cm3": 3.662, "youngs_modulus_gpa": 18.15, "mean_coordination": 2.76, "mean_bond_length_angstrom": 2.378, "formation_energy_ev_per_atom": -0.221, "static_dielectric_constant": 7.38, "refractive_index": 2.432, "tauc_gap_ev": 1.926, "bulk_modulus_gpa": 12.743, "shear_modulus_gpa": 7.188, "electronic_dielectric_constant": 5.85, "hse06_gap_between_levels_at_gamma_ev": 1.684, "failures": [], "structure_from_the_learned_potential": {"cubic_cell_side_angstrom": 14.712, "positions_angstrom": {"Se": [[0.934, 0.988, 13.018], [6.734, 13.755, 11.654], [4.244, 2.394, 11.844], [3.378, 10.17, 8.212], [5.468, 4.331, 8.843], [13.494, 3.004, 10.535], [0.739, 14.143, 1.418], [3.836, 6.939, 6.398], [0.807, 7.879, 8.56], [10.151, 9.258, 11.136], [5.544, 0.93, 8.585], [13.095, 14.146, 9.67], [5.05, 10.799, 14.15], [4.805, 14.183, 5.54], [6.284, 11.998, 8.463], [13.824, 11.216, 3.383], [0.4, 5.317, 6.381], [1.639, 9.15, 4.909], [8.382, 5.574, 7.076], [4.542, 8.3, 2.149], [1.416, 9.868, 13.728], [10.18, 1.573, 3.271], [13.717, 2.61, 1.025], [13.676, 8.245, 11.55], [11.495, 5.897, 12.829], [7.087, 2.317, 5.366], [2.618, 11.411, 2.426], [3.86, 7.029, 12.791], [13.043, 8.731, 6.043], [8.417, 13.886, 1.007], [6.487, 8.504, 7.922], [9.269, 8.956, 5.705], [11.241, 5.711, 4.715], [6.159, 9.66, 11.253], [13.506, 6.516, 1.552], [7.844, 2.638, 11.302], [7.218, 2.737, 1.735], [8.266, 13.442, 5.57], [9.047, 14.518, 9.114], [11.349, 8.927, 14.632], [2.723, 12.325, 11.532]], "Si": [[11.225, 10.08, 6.044], [9.252, 5.247, 3.656], [6.141, 7.691, 10.038], [1.157, 4.006, 4.597], [4.602, 10.523, 1.746], [2.338, 8.541, 6.991], [1.844, 4.947, 2.463], [11.629, 6.667, 0.297], [8.452, 3.002, 3.674], [6.578, 13.845, 2.43], [3.874, 7.05, 10.458], [13.051, 1.858, 6.816], [12.855, 12.99, 7.692], [2.694, 13.09, 0.869], [9.009, 1.372, 1.31], [6.764, 0.179, 4.577], [0.987, 1.57, 0.538], [10.62, 5.193, 6.905], [9.748, 7.54, 9.644], [6.856, 13.972, 9.392], [11.615, 8.156, 12.502], [0.652, 2.988, 11.917], [8.613, 7.822, 7.6], [2.443, 8.863, 9.877], [6.271, 12.558, 6.254], [2.492, 2.99, 10.479], [5.821, 2.515, 10.212], [1.45, 10.39, 11.475], [3.288, 4.94, 9.351], [2.812, 11.638, 13.694], [0.054, 4.668, 0.955], [2.576, 5.132, 7.063], [6.342, 11.497, 2.926], [8.532, 0.428, 11.246], [14.486, 10.366, 5.396], [6.846, 8.056, 1.898], [14.097, 1.428, 8.956], [5.516, 8.577, 13.149]], "Te": [[10.706, 2.735, 7.293], [1.889, 1.157, 8.806], [10.938, 11.397, 8.143], [7.358, 7.242, 14.281], [10.587, 0.03, 12.606], [7.08, 6.539, 3.917], [3.406, 3.314, 5.56], [2.944, 2.835, 1.557], [10.318, 2.298, 14.087], [7.991, 6.14, 10.823], [0.412, 12.032, 7.172], [11.994, 14.448, 5.887], [5.646, 10.446, 5.121], [9.709, 5.267, 1.142], [13.759, 10.728, 10.831], [4.801, 14.45, 0.664], [14.158, 2.124, 4.572], [0.745, 5.119, 13.226], [11.306, 11.425, 3.88], [11.839, 6.42, 8.794], [8.235, 10.194, 1.938]]}}, "structure_relaxed_by_dft": {"cubic_cell_side_angstrom": 14.686, "positions_angstrom": {"Se": [[0.975, 1.013, 13.029], [6.641, 13.728, 11.617], [4.238, 2.371, 11.804], [3.361, 10.153, 8.236], [5.464, 4.321, 8.795], [13.455, 2.985, 10.558], [0.696, 14.135, 1.45], [3.853, 6.936, 6.373], [0.813, 7.821, 8.545], [10.187, 9.228, 11.145], [5.547, 0.96, 8.519], [13.082, 14.122, 9.664], [5.023, 10.814, 14.128], [4.733, 14.161, 5.487], [6.192, 11.992, 8.44], [13.769, 11.127, 3.362], [0.417, 5.296, 6.356], [1.615, 9.106, 4.912], [8.383, 5.568, 7.049], [4.506, 8.306, 2.156], [1.392, 9.843, 13.719], [10.187, 1.556, 3.25], [13.702, 2.691, 1.032], [13.703, 8.173, 11.531], [11.533, 5.859, 12.867], [7.07, 2.331, 5.326], [2.579, 11.411, 2.408], [3.91, 6.939, 12.769], [13.003, 8.711, 6.079], [8.359, 13.85, 0.975], [6.504, 8.557, 7.923], [9.247, 8.937, 5.698], [11.225, 5.777, 4.662], [6.104, 9.659, 11.236], [13.562, 6.517, 1.592], [7.834, 2.624, 11.316], [7.229, 2.742, 1.701], [8.201, 13.419, 5.548], [9.005, 14.47, 9.105], [11.407, 8.915, 14.63], [2.687, 12.29, 11.481]], "Si": [[11.19, 10.058, 6.065], [9.247, 5.243, 3.626], [6.12, 7.7, 10.013], [1.191, 3.995, 4.542], [4.571, 10.53, 1.748], [2.345, 8.518, 6.99], [1.96, 5.011, 2.499], [11.682, 6.656, 0.35], [8.46, 2.996, 3.649], [6.538, 13.839, 2.417], [3.869, 7.033, 10.445], [13.051, 1.838, 6.79], [12.8, 12.976, 7.695], [2.63, 13.096, 0.863], [9.001, 1.347, 1.296], [6.705, 0.194, 4.562], [0.968, 1.593, 0.575], [10.619, 5.215, 6.844], [9.769, 7.532, 9.633], [6.802, 13.952, 9.355], [11.65, 8.114, 12.506], [0.664, 2.997, 11.908], [8.612, 7.821, 7.603], [2.426, 8.827, 9.88], [6.197, 12.551, 6.237], [2.49, 3.006, 10.454], [5.818, 2.509, 10.176], [1.433, 10.341, 11.461], [3.3, 4.944, 9.348], [2.763, 11.641, 13.659], [0.175, 4.689, 1.008], [2.586, 5.135, 7.067], [6.306, 11.494, 2.929], [8.461, 0.409, 11.23], [14.443, 10.336, 5.395], [6.807, 8.048, 1.882], [14.059, 1.442, 8.947], [5.47, 8.591, 13.14]], "Te": [[10.699, 2.752, 7.165], [1.879, 1.203, 8.763], [10.862, 11.402, 8.14], [7.343, 7.245, 14.255], [10.479, 14.567, 12.594], [7.059, 6.521, 3.877], [3.447, 3.329, 5.563], [2.956, 2.814, 1.571], [10.383, 2.18, 14.049], [7.967, 6.158, 10.803], [0.373, 12.013, 7.161], [11.909, 14.43, 5.905], [5.584, 10.426, 5.108], [9.721, 5.251, 1.119], [13.728, 10.631, 10.749], [4.797, 14.384, 0.606], [14.269, 2.021, 4.606], [0.795, 5.129, 13.217], [11.28, 11.408, 3.911], [11.842, 6.38, 8.777], [8.183, 10.186, 1.911]]}}, "run_times": ["melt and quench on a learned NEP in LAMMPS, and an anneal on PET-MAD-S 1.6, 6 runs (100 atoms): 1,104 to 1,210 s each on 4 vCPUs (AMD EPYC).", "r²SCAN+rVV10 relaxation in VASP, 6 runs (100 atoms): 585 to 929 s each on 16 vCPUs (AMD EPYC).", "r²SCAN response to a field in VASP, 4 runs (100 atoms): 1,838 to 2,712 s each on 16 vCPUs (AMD EPYC).", "r²SCAN+rVV10 force constants in VASP, 4 runs (100 atoms): 522 to 1,247 s each on 16 vCPUs (AMD EPYC, Intel Xeon).", "r²SCAN+rVV10 elastic constants in VASP, 6 runs (100 atoms): 1,050 to 1,502 s each on 16 vCPUs (AMD EPYC).", "HSE06 levels in VASP, 4 runs (100 atoms): 178 to 212 s each on 16 vCPUs (AMD EPYC).", "r²SCAN optical spectrum in VASP, 4 runs (100 atoms): 580 to 805 s each on 16 vCPUs (AMD EPYC)."]}